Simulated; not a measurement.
{"formula": "MoCr8", "space_group": "I4/mmm", "property": "relaxed structure and formation energy", "method": {"name": "r²SCAN", "program": "dft", "known_error": "On magnetic metals in our tests, it missed measured formation enthalpies by 0.08 eV per atom and volumes by 2% on average. Its competing phases and elements may have used any of our builds. Put on one zero, their energies agreed within 0.13 meV per atom in nine of ten, but about one magnetic run in fifty ended in another state."}, "notes": ["A learned potential took the relaxation's first steps, and DFT finished it. No distortion of lower symmetry was looked for, except any that an order of spins or orbitals brings, so the crystal may be unstable against one.", "The hull is built from a list of measured and predicted phases of these elements, in the same method. Most of those were relaxed by a learned potential and then loosely by DFT, which in a few left the potential's cell as it was.", "In our tests the cohesive energies of 22 transition metals missed by 0.4 eV per atom on average, and a compound carries its elements' errors in proportion.", "The states at the Fermi level are averaged over about 0.1 eV.", "A label such as Cr1 counts that element's sites, in the structure's order.", "The formation energy is relative to bcc Mo and antiferromagnetic bcc Cr.", "Our list of phases has no other structure of this formula, so none was compared.", "r²SCAN puts the magnetic metals Cr, Fe and Co too low in energy beside many of their compounds, so one that has been made can seem unstable, most of all where that element is among its competing phases. In our tests, the formation energies of CoSb, Co₂P, Zr₂Co, HfCo₂, FeGe, FeSi and Cr₃Si lay about 0.1 to 0.2 eV per atom above measured ones, but those of Pt's alloys with Cr or Fe (CrPt₃, FePt, FePt₃ and Fe₃Pt) lay about as far below.", "r²SCAN can give a metal moments that are too large, or that the real one lacks, and can choose the wrong order.", "r²SCAN's large moments on Cr made several metals' volumes over 5% too large in our tests."], "structure": {"cell": {"a": 8.939, "c": 2.983}, "sites": [["Mo", "2a", 0, 0, 0], ["Cr", "8h", 0.3325, 0.3325, 0], ["Cr", "8i", 0.3354, 0, 0]], "relaxed_in": "r²SCAN", "before_relaxation": {"source": "a calculated one from the Alexandria database", "space_group": "I4/mmm", "cell": {"a": 8.669, "c": 2.897}, "sites": [["Mo", "2a", 0, 0, 0], ["Cr", "8h", 0.3289, 0.3289, 0], ["Cr", "8i", 0.337, 0, 0]]}}, "values": {"formation_energy_eV_per_atom": 0.059, "energy_above_hull_meV_per_atom": 59, "cohesive_energy_eV_per_atom": 3.67, "band_gap_eV": 0.0, "states_at_fermi_level_per_eV_per_atom": 0.16, "unenhanced_sommerfeld_coefficient_mJ_per_K2_per_mol_of_atoms": 0.39, "density_g_per_cm3": 7.13, "volume_Å3_per_atom": 13.24, "magnetic_order": "antiferromagnetic", "kind_of_order_is_decided_in_this_method": true, "net_moment_μB_per_formula_unit": 0.0, "dimensions_of_bonding": 3, "is_polar": false, "nearest_neighbours_Å": {"Cr–Cr": 2.56, "Mo–Cr": 2.59}, "neighbours": {"Mo": "12 Cr (8 at 2.59 and 4 at 3.00 Å) and 2 Mo at 2.98 Å", "Cr1": "12 Cr (6 at 2.56 to 2.59 and 6 at 2.97 to 2.99 Å) and 2 Mo at 2.59 Å", "Cr2": "13 Cr (8 at 2.56 to 2.59 and 5 at 2.94 to 2.98 Å) and 1 Mo at 3.00 Å"}, "lowest_mixture_of_other_formulas": [{"formula": "Cr", "share_of_atoms": 0.889}, {"formula": "Mo", "share_of_atoms": 0.111}], "energy_above_that_mixture_meV_per_atom": 59}, "notes_on_the_results": {"notes": ["Its electrons could fill whole bands, but these overlap the next by at least 0.82 eV."]}, "run_times": {"relaxation_and_ground_state": ["The learned potential PET-OMat, first guess at the structure, which DFT may not use (9 atoms): 8 s on 4 vCPUs (AMD EPYC).", "r²SCAN single point, 35 runs: from 8 s (9 atoms, 81 k-points, spin-polarised) to 69 s (9 atoms, 375 k-points, spin-polarised, light settings) on 4 vCPUs (AMD EPYC), summing to 17 min.", "r²SCAN single point, 17 runs (spin-polarised): from 11 s to 37 s (both of those: 9 atoms, 375 k-points, light settings) on 16 vCPUs (AMD EPYC), summing to 5.2 min.", "r²SCAN relaxation, 2 runs (9 atoms, 375 k-points, 7 steps): 15 to 19 s each on 4 vCPUs (AMD EPYC).", "r²SCAN relaxation, 2 runs: 11 s (9 atoms, 768 k-points, 5 steps) and 21 s (18 atoms, 162 k-points, spin-polarised, 7 steps) on 16 vCPUs (AMD EPYC).", "r²SCAN single point (9 atoms, 375 k-points, spin-polarised, light settings): 2.4 min on 4 vCPUs (AMD EPYC).", "r²SCAN single point with band energies (18 atoms, 352 k-points, bands at 106 k-points, spin-polarised): 26 s on 16 vCPUs (AMD EPYC).", "Together these used 3.0 vCPU-hours."]}}